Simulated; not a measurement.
{"formula": "La8Sn5Bi", "space_group": "I-4", "property": "magnetic ground state among collinear orders", "method": {"name": "r²SCAN", "program": "dft", "known_error": "On metals with no moment on V to Ni or in an f shell in our tests, it told rightly whether a magnet has a net moment or is an antiferromagnet in 4 of 7, gave moments to 7 of 18 that have no magnetic order, and made weak magnets' moments several times too large. Its competing phases and elements may have used any of our builds. Put on one zero, their energies agreed within 0.13 meV per atom in nine of ten, but about one magnetic run in fifty ended in another state."}, "notes": ["The values leave out spin–orbit coupling."], "structure": {"cell": {"a": 9.852, "c": 9.848}, "sites": [["La", "8g", 0.07, 0.3179, 0.9412], ["La", "8g", 0.0711, 0.1769, 0.3059], ["Sn", "2a", 0, 0, 0], ["Sn", "8g", 0.1259, 0.2496, 0.6237], ["Bi", "2c", 0, 0.5, 0.25]], "relaxed_in": "r²SCAN", "starting_structure": "a calculated one from the Alexandria database"}, "values": {"magnetic_order": "none", "kind_of_order_is_decided_in_this_method": true, "net_moment_μB_per_formula_unit": 0.0}, "ground_state": {"method": "r²SCAN", "program": "dft", "energy_above_hull_meV_per_atom": 2}, "notes_on_the_results": {"notes": ["No lower state came from starting with parallel spins."]}}